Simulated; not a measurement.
{"formula": "Ca3MgO4", "space_group": "Cmmm", "property": "phonon spectrum", "method": {"name": "harmonic phonons by finite displacements in r²SCAN", "program": "The DFT code for the forces and phonopy 4.13 for the interpolation, with our own scripts for the force constants and sums", "known_error": "In our tests of r²SCAN on insulators without moments, the highest optical frequency at Γ, without any longitudinal shift, was typically 1.3% from the measured one (91 crystals) and the entropy at 298 K 1.2% (62), with nine in ten within about 6 and 4%, but one soft polar mode was 30% too low."}, "notes": ["The force constants are from frozen waves at 8 distinct wavevectors, on a superlattice that is at least 13 Å across.", "The LO–TO splitting is from Born charges and ε∞ found by perturbation theory with r²SCAN.", "The optical frequencies at Γ are without the shift of the longitudinal modes.", "The sums over the modes are given whether or not the crystal survives to each temperature, and leave out anharmonicity and thermal expansion.", "An instability between the calculated wavevectors could be missed, as could a weak one to a uniform strain.", "The Debye temperature is that of a Debye spectrum with the same mean frequency, and can lie far from the usual one, which rests on the sound waves.", "The dispersion's lines are in the reciprocal axes of the conventional cell, and run from Γ up to the wave that doubles the primitive cell. A point with * is interpolated, which is least sure for the lowest branches, and can make a real mode imaginary. At ζ = 0 the longitudinal modes have their shift for that direction.", "Wavevectors q are in the reciprocal axes of the conventional cell. After ≡ comes the shortest equivalent one.", "The remaining notes are on the crystal's structure and ground state.", "The gap in r²SCAN is typically 20 to 30% too narrow, by our tests."], "structure": {"cell": {"a": 6.602, "b": 9.329, "c": 3.302}, "sites": [["Ca", "2a", 0, 0, 0], ["Ca", "4f", 0.25, 0.25, 0.5], ["Mg", "2b", 0.5, 0, 0], ["O", "4h", 0.2641, 0, 0.5], ["O", "4i", 0, 0.2577, 0]], "relaxed_in": "r²SCAN", "starting_structure": "a calculated one from the Alexandria database"}, "values": {"has_imaginary_modes": false, "highest_frequency_cm-1": 608, "optical_frequencies_at_gamma_cm-1": [135, 172, 179, 211, 216, 227, 235, 237, 240, 244, 249, 345, 368, 379, 381, 388, 397, 419, 458, 463, 536], "highest_longitudinal_frequency_at_gamma_cm-1": 608, "frequencies_at_zone_boundary_cm-1": {"q = (1/2, 1/2, 0)": [120, 128, 129, 139, 192, 200, 221, 228, 234, 247, 254, 255, 255, 271, 331, 343, 377, 383, 392, 400, 446, 457, 570, 588], "q = (1, 0, 0) ≡ (0, 1, 0)": [131, 147, 151, 166, 166, 204, 212, 228, 237, 240, 247, 249, 252, 295, 318, 322, 372, 376, 386, 417, 458, 478, 532, 566], "q = (1, 0, 1/2)": [143, 162, 170, 193, 209, 213, 216, 221, 232, 249, 265, 267, 275, 360, 364, 380, 388, 395, 405, 411, 441, 454, 458, 537], "q = (0, 0, 1/2)": [144, 202, 204, 220, 226, 232, 242, 250, 270, 287, 287, 300, 302, 317, 320, 356, 383, 401, 403, 412, 426, 442, 455, 535], "q = (1/2, 1/2, 1/2)": [175, 179, 182, 210, 216, 216, 236, 240, 254, 268, 269, 276, 325, 336, 348, 375, 389, 393, 396, 413, 417, 447, 493, 500]}, "dispersion_cm-1": {"(ζ, 0, 0)": {"ζ = 0": [0, 0, 0, 135, 172, 180, 211, 216, 233, 235, 237, 244, 249, 312, 345, 379, 381, 388, 397, 412, 458, 463, 536, 600], "ζ = 1/4*": [56, 65, 104, 136, 171, 184, 203, 210, 236, 238, 245, 252, 252, 334, 341, 369, 378, 379, 380, 390, 454, 476, 549, 595], "ζ = 1/2*": [100, 127, 145, 172, 178, 182, 200, 204, 235, 239, 246, 256, 292, 311, 322, 330, 378, 378, 385, 387, 438, 488, 563, 578], "ζ = 3/4*": [124, 159, 160, 163, 173, 186, 203, 222, 236, 246, 254, 256, 269, 281, 308, 330, 376, 379, 383, 423, 432, 483, 552, 567], "ζ = 1": [131, 147, 151, 166, 166, 204, 212, 228, 237, 240, 247, 249, 252, 295, 318, 322, 372, 376, 386, 417, 458, 478, 532, 566]}, "(0, ζ, 0)": {"ζ = 0": [0, 0, 0, 135, 179, 182, 211, 216, 227, 237, 240, 244, 249, 310, 368, 379, 381, 388, 389, 419, 433, 458, 536, 608], "ζ = 1/4*": [49, 50, 74, 136, 180, 187, 210, 213, 225, 240, 242, 245, 249, 308, 367, 378, 385, 385, 391, 409, 433, 460, 539, 605], "ζ = 1/2*": [92, 94, 136, 141, 183, 201, 201, 208, 220, 239, 245, 250, 253, 300, 358, 365, 377, 384, 388, 404, 444, 462, 541, 594], "ζ = 3/4*": [125, 128, 136, 178, 183, 194, 205, 216, 221, 239, 246, 251, 264, 289, 335, 337, 375, 376, 387, 413, 458, 467, 536, 577], "ζ = 1": [131, 147, 151, 166, 166, 204, 212, 228, 237, 240, 247, 249, 252, 295, 318, 322, 372, 376, 386, 417, 458, 478, 532, 566]}, "(0, 0, ζ)": {"ζ = 0": [0, 0, 0, 153, 172, 179, 211, 219, 227, 235, 237, 240, 244, 322, 345, 368, 381, 388, 397, 419, 458, 463, 536, 597], "ζ = 1/8*": [56, 65, 101, 171, 174, 184, 215, 224, 228, 238, 239, 251, 269, 341, 344, 365, 378, 388, 393, 410, 451, 457, 526, 592], "ζ = 1/4*": [102, 127, 177, 183, 197, 208, 210, 243, 244, 253, 253, 292, 293, 331, 354, 358, 388, 391, 398, 398, 431, 443, 498, 576], "ζ = 3/8*": [132, 183, 196, 203, 207, 224, 247, 249, 262, 278, 286, 291, 305, 319, 328, 354, 398, 400, 401, 403, 429, 432, 463, 552], "ζ = 1/2": [144, 202, 204, 220, 226, 232, 242, 250, 270, 287, 287, 300, 302, 317, 320, 356, 383, 401, 403, 412, 426, 442, 455, 535]}}, "density_of_states": {"bin_width_cm-1": 40, "percent_of_modes": [0, 0, 2, 6, 11, 16, 15, 7, 8, 15, 8, 6, 2, 3, 2, 0]}, "mean_frequency_cm-1": 306, "mean_frequency_by_element_cm-1": {"Ca": 256, "Mg": 239, "O": 360}, "debye_temperature_of_the_mean_frequency_K": 587, "widest_gap_cm-1": 0, "zero_point_energy_meV_per_atom": 56.9, "vibrational_free_energy_meV_per_atom": {"50 K": 57, "100 K": 56, "200 K": 48, "298 K": 32, "600 K": -56, "1000 K": -230}, "vibrational_entropy_J_per_K_mol_atoms": {"50 K": 0.5, "100 K": 3.4, "200 K": 12.0, "298 K": 19.5, "600 K": 35.2, "1000 K": 47.5}, "isochoric_heat_capacity_J_per_K_mol_atoms": {"50 K": 1.6, "100 K": 7.8, "200 K": 16.8, "298 K": 20.6, "600 K": 23.7, "1000 K": 24.5}, "isochoric_specific_heat_at_298_K_J_per_g_K": 0.79, "mean_on_site_force_constant_N_per_m": {"Ca": 174, "Mg": 97, "O": 134}, "rms_displacement_along_one_axis_at_298_K_Å": {"Ca": 0.067, "Mg": 0.092, "O": 0.079}, "rms_displacement_along_one_axis_at_0_K_Å": {"Ca": 0.043, "Mg": 0.058, "O": 0.058}, "rms_displacement_by_axis_at_298_K_Å": {"Ca": {"a": 0.068, "b": 0.068, "c": 0.067}, "Mg": {"a": 0.088, "b": 0.088, "c": 0.1}, "O": {"a": 0.077, "b": 0.079, "c": 0.079}}}, "ground_state": {"method": "r²SCAN", "program": "dft", "energy_above_hull_meV_per_atom": 85, "magnetic_order": "none"}, "notes_on_the_results": {"notes": ["The zone's boundary is listed only where a wave doubles the cell. The softest mode there has 69% of its kinetic energy on Ca and 31% on O, and moves the atoms mostly along c. Ca moves furthest.", "The spectrum has no gap wider than 6 cm⁻¹."]}, "run_times": {"this_property": ["r²SCAN single point, 41 runs: from 6 s (8 atoms, 128 k-points) to 24 s (16 atoms, 4×4×4 k-mesh) on 4 vCPUs (AMD EPYC), summing to 13 min.", "r²SCAN single point, 14 runs (32 atoms, 32 k-points): 12 to 18 s each on 16 vCPUs (AMD EPYC), summing to 3.2 min.", "r²SCAN DFPT permittivity and Born charges with their ground state (8 atoms, 96 k-points, further k-points of its own for the field's response): 13 s on 4 vCPUs (AMD EPYC).", "phonopy, phonon spectrum and thermal properties from given force constants (8 atoms): 2 s on 4 vCPUs (Intel Xeon).", "phonopy, phonon density of states from given force constants (8 atoms): 2 s on 4 vCPUs (Intel Xeon).", "phonopy, phonon dispersion from given force constants (8 atoms): 1 s on 4 vCPUs (Intel Xeon).", "Together these used 1.7 vCPU-hours."]}}